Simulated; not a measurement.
{"series": "Ions by the loss of OH from Y(OH)ₙ, in the gas", "what_changes": "the number of OH ligands, n", "about": "These values are gathered from the members' own records, and the series may have further members that aren't given here. A pair of members is compared in the methods that have both. The methods disagree on it if two put it in opposite orders, each by more than any stated margin, and it's otherwise too close to tell if one is within that margin. Signs are counted likewise. A percentage is null where the mean size is within the margin. Agreement between methods doesn't show that they're right.", "quantities": [{"quantity": "the threshold at 0 K of dissociative attachment, with the electron on what is lost, in eV", "methods_and_checks": ["A threshold is the least energy that an electron has to bring for the parts at rest, with no barrier or resonance calculated, and a negative one means that the step gives out energy. Single points in PySCF, in a triple-zeta basis with diffuse functions (quadruple zeta for CCSD(T)), on ωB97X-D3(BJ) structures, with a shared spin–orbit shift and, unless the value is vertical, zero-point energy. A member may never have been made. Each ion has the lowest form that any start reached. Other isomers weren't searched for, and may lie lower. Thresholds of attachment aren't checked against measurements."], "members": [{"member": "e⁻ + Y(OH) → Y + OH⁻", "note": "One determinant may give only part of the spin–orbit lowering of the free Y, so thresholds that produce it may be too high.", "ωB97M-V": 3.87, "PBE0-D3(BJ)": 3.85, "r²SCAN-D4": 3.67, "B2GP-PLYP-D3(BJ)": 3.94, "CCSD(T)": 3.96}, {"member": "e⁻ + Y(OH)2 → Y(OH) + OH⁻", "ωB97M-V": 3.14, "PBE0-D3(BJ)": 3.43, "r²SCAN-D4": 3.64, "B2GP-PLYP-D3(BJ)": 3.21, "CCSD(T)": 3.08}, {"member": "e⁻ + Y(OH)3 → Y(OH)2 + OH⁻", "ωB97M-V": 3.65, "PBE0-D3(BJ)": 3.52, "r²SCAN-D4": 3.54, "B2GP-PLYP-D3(BJ)": 3.53, "CCSD(T)": 3.57}], "agreement": {"margin": 0.05, "all methods": {"on_each_member's_sign": {"agree": 3, "disagree": 0}, "on_each_pair's_order": {"agree": 1, "disagree": 1, "too_close_to_tell": 1}}, "PBE0-D3(BJ) against ωB97M-V": {"on_each_member's_sign": {"agree": 3, "disagree": 0}, "on_each_pair's_order": {"agree": 3, "disagree": 0}, "mean_difference": 0.0467, "mean_absolute_difference_as_percent_of_the_mean_size": 4.1, "mean_absolute_difference_in_changes_between_members_as_percent_of_their_mean_size": 57.5}, "r²SCAN-D4 against ωB97M-V": {"on_each_member's_sign": {"agree": 3, "disagree": 0}, "on_each_pair's_order": {"agree": 1, "disagree": 1, "too_close_to_tell": 1}, "mean_difference": 0.0633, "mean_absolute_difference_as_percent_of_the_mean_size": 7.6, "mean_absolute_difference_in_changes_between_members_as_percent_of_their_mean_size": 95.9}, "B2GP-PLYP-D3(BJ) against ωB97M-V": {"on_each_member's_sign": {"agree": 3, "disagree": 0}, "on_each_pair's_order": {"agree": 3, "disagree": 0}, "mean_difference": 0.00667, "mean_absolute_difference_as_percent_of_the_mean_size": 2.4, "mean_absolute_difference_in_changes_between_members_as_percent_of_their_mean_size": 26.0}, "CCSD(T) against ωB97M-V": {"on_each_member's_sign": {"agree": 3, "disagree": 0}, "on_each_pair's_order": {"agree": 3, "disagree": 0}, "mean_difference": -0.0167, "mean_absolute_difference_as_percent_of_the_mean_size": 2.2, "mean_absolute_difference_in_changes_between_members_as_percent_of_their_mean_size": 23.3}}}, {"quantity": "the threshold at 0 K of dissociative ionisation, in eV", "methods_and_checks": ["A threshold is the least energy that an electron has to bring for the parts at rest, with no barrier or resonance calculated, and a negative one means that the step gives out energy. Single points in PySCF, in a triple-zeta basis with diffuse functions (quadruple zeta for CCSD(T)), on ωB97X-D3(BJ) structures, with a shared spin–orbit shift and, unless the value is vertical, zero-point energy. A member may never have been made. Each ion has the lowest form that any start reached. Other isomers weren't searched for, and may lie lower. The check that follows covers only the members that are marked as within it. On 16 measured thresholds of dissociative ionisation (of halomethanes, three hydrides and three carbonyls), ωB97M-V is off by a mean of 0.25 eV (2.1%), which passes the limit of 3% that was set beforehand, as do its trends."], "members": [{"member": "e⁻ + Y(OH) → Y⁺ + OH + 2 e⁻", "note": "The methods disagree on the spin of Y⁺: the triplet is lower in PBE0-D3(BJ) and r²SCAN-D4, by up to 0.10 eV. The relaxed Y⁺ is taken as the singlet in every method. In ωB97M-V, Y⁺ is a mixture of spins (⟨S²⟩ is 0.51, against 0.00 for a pure singlet), and no energy is corrected for that.", "ωB97M-V": 11.75, "PBE0-D3(BJ)": 11.68, "r²SCAN-D4": 11.44, "B2GP-PLYP-D3(BJ)": 11.8, "CCSD(T)": 11.86}, {"member": "e⁻ + Y(OH)2 → Y(OH)⁺ + OH + 2 e⁻", "ωB97M-V": 11.04, "PBE0-D3(BJ)": 10.99, "r²SCAN-D4": 11.06, "B2GP-PLYP-D3(BJ)": 11.05, "CCSD(T)": 11.1}, {"member": "e⁻ + Y(OH)3 → Y(OH)2⁺ + OH + 2 e⁻", "ωB97M-V": 10.93, "PBE0-D3(BJ)": 10.75, "r²SCAN-D4": 10.75, "B2GP-PLYP-D3(BJ)": 10.96, "CCSD(T)": 11.05}], "agreement": {"margin": 0.05, "all methods": {"on_each_member's_sign": {"agree": 3, "disagree": 0}, "on_each_pair's_order": {"agree": 2, "disagree": 0, "too_close_to_tell": 1}}, "PBE0-D3(BJ) against ωB97M-V": {"on_each_member's_sign": {"agree": 3, "disagree": 0}, "on_each_pair's_order": {"agree": 3, "disagree": 0}, "mean_difference": -0.1, "mean_absolute_difference_as_percent_of_the_mean_size": 0.9, "mean_absolute_difference_in_changes_between_members_as_percent_of_their_mean_size": 15.9}, "r²SCAN-D4 against ωB97M-V": {"on_each_member's_sign": {"agree": 3, "disagree": 0}, "on_each_pair's_order": {"agree": 3, "disagree": 0}, "mean_difference": -0.157, "mean_absolute_difference_as_percent_of_the_mean_size": 1.5, "mean_absolute_difference_in_changes_between_members_as_percent_of_their_mean_size": 40.2}, "B2GP-PLYP-D3(BJ) against ωB97M-V": {"on_each_member's_sign": {"agree": 3, "disagree": 0}, "on_each_pair's_order": {"agree": 3, "disagree": 0}, "mean_difference": 0.03, "mean_absolute_difference_as_percent_of_the_mean_size": 0.3, "mean_absolute_difference_in_changes_between_members_as_percent_of_their_mean_size": 4.9}, "CCSD(T) against ωB97M-V": {"on_each_member's_sign": {"agree": 3, "disagree": 0}, "on_each_pair's_order": {"agree": 2, "disagree": 0, "too_close_to_tell": 1}, "mean_difference": 0.0967, "mean_absolute_difference_as_percent_of_the_mean_size": 0.9, "mean_absolute_difference_in_changes_between_members_as_percent_of_their_mean_size": 7.3}}}]}